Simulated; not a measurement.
{"material": "amorphous Y₀.₆Zn₀.₄O₁.₃ on InAs", "family": "amorphous insulators on silicon, germanium and other cubic channels", "design": {"channel": "InAs", "host": "Y", "guest": "Zn", "share": 0.4, "nitrogen": 0}, "what": "one periodic stack of amorphous Y₀.₆Zn₀.₄O₁.₃ and InAs(001), with two interfaces", "formula": "In48Y42Zn28As40O103", "method": "A stack is periodic, with two abrupt interfaces on InAs(001), and has no native oxide, interlayer, hydrogen or fixed charge. Both of the channel's faces end in In. The insulator has just enough extra anions to take the electrons of the faces' cut bonds. The insulator was melted and quenched between the faces by the learned potential PET-MAD, with every mass set to 25 u, under restraints that keep the channel whole, its back bonds free of anions, the anions apart and the film unpolarised. Then r²SCAN relaxed it for up to about eight steps at one k-point, with the channel's inner planes held, and lined up the two sides by the potentials at their atoms. The insulator's edges are medians over 6 cells of the glass alone, which PET-MAD quenched and r²SCAN relaxed. They are from PBE0 with 1/ε∞ of exact exchange, in one snapshot of PET-MAD's zero-point and 300 K vibrations. The channel's edges are HSE06's at r²SCAN's lattice, with the valence edge raised as spin–orbit coupling raises r²SCAN's. The code is our DFT code, but for the channel's lattice and spin–orbit shift and the glass's ε∞, which are VASP's.", "check_against_measurements": {"summary": "This method failed its check, against internal photoemission from one group on 12 channels and photoemission from seven groups on silicon. Between channels, a change in the insulator's conduction edge over the channel's valence edge was 0.68 eV off (root mean square), where 0.5 was allowed and predicting no change gives 0.70. A change of insulator was 0.69 eV off for electrons, against 0.64, and 0.87 for holes, against 0.92. Without silica, both were about twice as far off as predicting no change. Against internal photoemission, the conduction edges of insulators other than silica lay 0.5 eV too low on silicon, on average, and 0.5 eV too high on germanium. Barriers for holes were 0.7 eV too high on average, and Al₂O₃'s and HfO₂'s on silicon 0.9 to 2.3 eV too high. Nine of the alloy channels weren't compared, SiGe among them. The channel's gap, which the barrier for electrons subtracts, is unchecked, as are the density, the permittivity and the bonds.", "properties": {}}, "caveats": ["The potential feels no long-range field, and it sets where the ions near the interface end up, and so the interface's dipole. Melting eight pairs again in r²SCAN moved their mean barriers by up to 0.7 eV, and the standard errors leave that out.", "A stack has a gap if r²SCAN gives it over 0.3 eV at its one k-point. The others are averaged in, and the mean is unsound if they are the majority.", "By our own rule, a cell is partly crystallised if its cations' strongest Bragg peak is over half a perfect crystal's. Glassy ones have 0.15 to 0.4 of it, and some lie between.", "The hybrid's gaps of these glasses can miss those of real films by about 2 eV either way. Silica's is 9.9 eV against a measured 8.9 (Afanas'ev and Stesmans, 2000)."], "this_stack": {"electron_barrier_ev": 2.254, "hole_barrier_ev": 2.287, "r2scan_gap_at_one_k_point_ev": 1.163}, "mean_of_all_stacks": {"electron_barrier_ev": 2.36, "hole_barrier_ev": 2.172, "percent_with_a_gap": 100.0}, "partly_crystallised": false, "strongest_bragg_peak_of_the_cations": 0.202, "mean_atom_of_the_channel_faces": {"bonds_to_insulator_anions": 2.25, "bonds_to_insulator_cations": 0.312, "bonds_along_the_face": 0.0, "share_with_under_four_bonds": 0.0}, "largest_force_left_ev_angstrom": 0.124, "quench_ps": 14.7, "structure_from_learned_potential": {"lattice_angstrom": [[12.219, 0.0, 0.0], [0.0, 12.219, 0.0], [0.0, 0.0, 33.726]], "sites_fractional": [["In", 0.9773, 0.9689, 0.4508], ["In", 0.253, 0.2943, 0.4651], ["In", 0.0526, 0.5208, 0.4586], ["In", 0.2353, 0.7593, 0.4431], ["In", 0.5395, 0.0366, 0.4553], ["In", 0.7312, 0.2714, 0.46], ["In", 0.4647, 0.4829, 0.4523], ["In", 0.7594, 0.7595, 0.4537], ["As", 0.1261, 0.3737, 0.4076], ["As", 0.376, 0.1375, 0.4161], ["As", 0.1188, 0.8868, 0.4007], ["As", 0.3676, 0.625, 0.405], ["As", 0.6206, 0.388, 0.4091], ["As", 0.8734, 0.1369, 0.4137], ["As", 0.6264, 0.8778, 0.4096], ["As", 0.8875, 0.6228, 0.4134], ["In", 0.9984, 0.2467, 0.3632], ["In", 0.2656, 0.0156, 0.3632], ["In", 0.9949, 0.7448, 0.3613], ["In", 0.2476, 0.4966, 0.3604], ["In", 0.4985, 0.2488, 0.3644], ["In", 0.7545, 0.0054, 0.3643], ["In", 0.5028, 0.7524, 0.3627], ["In", 0.757, 0.507, 0.3641], ["As", 0.125, 0.125, 0.317], ["As", 0.375, 0.375, 0.317], ["As", 0.125, 0.625, 0.317], ["As", 0.375, 0.875, 0.317], ["As", 0.625, 0.125, 0.317], ["As", 0.875, 0.375, 0.317], ["As", 0.625, 0.625, 0.317], ["As", 0.875, 0.875, 0.317], ["In", 0.0, 0.0, 0.2717], ["In", 0.25, 0.25, 0.2717], ["In", 0.0, 0.5, 0.2717], ["In", 0.25, 0.75, 0.2717], ["In", 0.5, 0.0, 0.2717], ["In", 0.75, 0.25, 0.2717], ["In", 0.5, 0.5, 0.2717], ["In", 0.75, 0.75, 0.2717], ["As", 0.125, 0.375, 0.2264], ["As", 0.375, 0.125, 0.2264], ["As", 0.125, 0.875, 0.2264], ["As", 0.375, 0.625, 0.2264], ["As", 0.625, 0.375, 0.2264], ["As", 0.875, 0.125, 0.2264], ["As", 0.625, 0.875, 0.2264], ["As", 0.875, 0.625, 0.2264], ["In", 0.0, 0.25, 0.1811], ["In", 0.25, 0.0, 0.1811], ["In", 0.0, 0.75, 0.1811], ["In", 0.25, 0.5, 0.1811], ["In", 0.5, 0.25, 0.1811], ["In", 0.75, 0.0, 0.1811], ["In", 0.5, 0.75, 0.1811], ["In", 0.75, 0.5, 0.1811], ["As", 0.125, 0.125, 0.1359], ["As", 0.375, 0.375, 0.1359], ["As", 0.125, 0.625, 0.1359], ["As", 0.375, 0.875, 0.1359], ["As", 0.625, 0.125, 0.1359], ["As", 0.875, 0.375, 0.1359], ["As", 0.625, 0.625, 0.1359], ["As", 0.875, 0.875, 0.1359], ["In", 0.0031, 0.9984, 0.0901], ["In", 0.2541, 0.2461, 0.09], ["In", 0.9913, 0.5088, 0.0903], ["In", 0.2414, 0.7609, 0.0886], ["In", 0.4914, 0.0075, 0.0895], ["In", 0.7472, 0.254, 0.0912], ["In", 0.4956, 0.5047, 0.0898], ["In", 0.7472, 0.7532, 0.0925], ["As", 0.1095, 0.3661, 0.0499], ["As", 0.3871, 0.1379, 0.0399], ["As", 0.1187, 0.8824, 0.0375], ["As", 0.3797, 0.646, 0.044], ["As", 0.6223, 0.3773, 0.0443], ["As", 0.8781, 0.1313, 0.0482], ["As", 0.622, 0.8755, 0.0458], ["As", 0.8689, 0.643, 0.0435], ["In", 0.9982, 0.2376, 0.9956], ["In", 0.2367, 0.0316, 0.9971], ["In", 0.9678, 0.7794, 0.9906], ["In", 0.2502, 0.4942, 0.0184], ["In", 0.502, 0.2908, 0.9869], ["In", 0.7588, 0.9987, 0.0062], ["In", 0.5269, 0.7505, 0.9931], ["In", 0.715, 0.5354, 0.0046], ["O", 0.3287, 0.9661, 0.9507], ["O", 0.2957, 0.8693, 0.7256], ["Y", 0.5477, 0.6154, 0.5536], ["Zn", 0.044, 0.7889, 0.5153], ["O", 0.8013, 0.5165, 0.9537], ["O", 0.2817, 0.1058, 0.7704], ["Y", 0.2666, 0.5081, 0.6203], ["O", 0.055, 0.2991, 0.5651], ["Y", 0.3192, 0.7804, 0.6106], ["O", 0.0572, 0.0516, 0.7865], ["O", 0.4092, 0.4269, 0.6566], ["Zn", 0.9033, 0.306, 0.5311], ["Y", 0.6602, 0.5258, 0.7994], ["O", 0.7041, 0.2263, 0.699], ["O", 0.0974, 0.5463, 0.8811], ["Zn", 0.1226, 0.3344, 0.6987], ["Y", 0.7638, 0.7969, 0.5572], ["O", 0.2138, 0.9104, 0.6383], ["Zn", 0.3925, 0.047, 0.8325], ["O", 0.4519, 0.2571, 0.7376], ["O", 0.2522, 0.3794, 0.7305], ["O", 0.3714, 0.3995, 0.9837], ["Zn", 0.8982, 0.1196, 0.7919], ["O", 0.7806, 0.9196, 0.8726], ["Zn", 0.7151, 0.3278, 0.6505], ["Y", 0.8771, 0.1052, 0.5909], ["Y", 0.5996, 0.8175, 0.6411], ["Y", 0.9954, 0.3573, 0.7862], ["Y", 0.3956, 0.6164, 0.8411], ["Y", 0.3477, 0.862, 0.897], ["O", 0.6718, 0.1229, 0.48], ["Y", 0.7765, 0.5932, 0.6398], ["Y", 0.6155, 0.0928, 0.6623], ["O", 0.1587, 0.7789, 0.5609], ["O", 0.8053, 0.063, 0.6485], ["O", 0.6415, 0.4708, 0.6484], ["Zn", 0.7982, 0.438, 0.7248], ["Y", 0.9583, 0.5001, 0.9247], ["Zn", 0.3773, 0.748, 0.7084], ["O", 0.424, 0.9301, 0.7904], ["Zn", 0.138, 0.1482, 0.7484], ["Y", 0.3922, 0.5455, 0.9405], ["Y", 0.1909, 0.4117, 0.8535], ["O", 0.1585, 0.2804, 0.8074], ["O", 0.6241, 0.3905, 0.8456], ["O", 0.4389, 0.7657, 0.6579], ["Y", 0.1261, 0.1194, 0.8436], ["O", 0.7027, 0.6565, 0.8729], ["O", 0.4264, 0.2082, 0.9373], ["O", 0.2522, 0.9707, 0.8489], ["O", 0.3844, 0.605, 0.7251], ["O", 0.0209, 0.004, 0.5944], ["O", 0.9278, 0.7139, 0.5453], ["O", 0.3059, 0.368, 0.5771], ["Zn", 0.6779, 0.3253, 0.5648], ["Y", 0.6241, 0.2416, 0.7541], ["O", 0.4248, 0.2066, 0.8341], ["Y", 0.7788, 0.2875, 0.8444], ["O", 0.1953, 0.1843, 0.6924], ["Y", 0.4925, 0.04, 0.9425], ["Zn", 0.1089, 0.4266, 0.5382], ["Y", 0.2636, 0.6202, 0.5247], ["O", 0.7137, 0.1385, 0.8011], ["O", 0.9177, 0.536, 0.6015], ["O", 0.8241, 0.2912, 0.5862], ["O", 0.3253, 0.4594, 0.8119], ["O", 0.4103, 0.3397, 0.4818], ["O", 0.8735, 0.5766, 0.7088], ["O", 0.4359, 0.5572, 0.5067], ["O", 0.3202, 0.7766, 0.4955], ["Zn", 0.0225, 0.5743, 0.6814], ["Y", 0.1704, 0.9601, 0.563], ["O", 0.968, 0.7286, 0.8246], ["O", 0.577, 0.0685, 0.7335], ["Zn", 0.0545, 0.1305, 0.5114], ["Y", 0.7118, 0.9588, 0.7477], ["Zn", 0.1589, 0.641, 0.9263], ["Y", 0.8637, 0.8851, 0.6667], ["Zn", 0.5859, 0.9641, 0.5629], ["O", 0.5821, 0.7897, 0.5726], ["O", 0.0164, 0.6745, 0.9462], ["O", 0.9048, 0.1443, 0.5204], ["O", 0.1564, 0.2609, 0.8882], ["Y", 0.2299, 0.3152, 0.9458], ["O", 0.6303, 0.4452, 0.7409], ["O", 0.8456, 0.8932, 0.4819], ["O", 0.463, 0.7801, 0.8578], ["O", 0.0824, 0.8299, 0.7548], ["O", 0.612, 0.3361, 0.9346], ["Y", 0.4789, 0.3132, 0.8825], ["O", 0.2019, 0.4602, 0.4927], ["O", 0.5237, 0.9665, 0.5108], ["Zn", 0.3796, 0.0354, 0.617], ["O", 0.8801, 0.1885, 0.9494], ["Y", 0.2388, 0.5467, 0.7571], ["O", 0.1498, 0.1675, 0.9763], ["Y", 0.5313, 0.5333, 0.6967], ["O", 0.5412, 0.9859, 0.6164], ["O", 0.5508, 0.4238, 0.5637], ["O", 0.7124, 0.5989, 0.5793], ["O", 0.1154, 0.6761, 0.4803], ["O", 0.4196, 0.1039, 0.6699], ["O", 0.9844, 0.7332, 0.6577], ["O", 0.8556, 0.3693, 0.674], ["Y", 0.6531, 0.0214, 0.848], ["Zn", 0.0075, 0.2247, 0.911], ["O", 0.668, 0.8766, 0.8035], ["O", 0.6081, 0.2471, 0.6187], ["O", 0.8113, 0.3792, 0.7811], ["O", 0.989, 0.1961, 0.641], ["O", 0.7157, 0.6766, 0.5059], ["O", 0.3312, 0.4084, 0.898], ["O", 0.7558, 0.3623, 0.5127], ["Zn", 0.5193, 0.3856, 0.6182], ["Zn", 0.216, 0.2414, 0.566], ["Zn", 0.4024, 0.8812, 0.5203], ["Y", 0.8616, 0.0228, 0.9156], ["Y", 0.7968, 0.7679, 0.8367], ["O", 0.3736, 0.6228, 0.5812], ["O", 0.4912, 0.0085, 0.8801], ["Zn", 0.7831, 0.0338, 0.505], ["O", 0.2117, 0.5152, 0.9585], ["O", 0.7794, 0.6519, 0.7823], ["O", 0.0724, 0.956, 0.5046], ["Zn", 0.7228, 0.2191, 0.9391], ["Y", 0.122, 0.0706, 0.6469], ["O", 0.2003, 0.6724, 0.641], ["O", 0.9448, 0.2273, 0.8283], ["Zn", 0.9902, 0.9528, 0.745], ["O", 0.7517, 0.9821, 0.5592], ["O", 0.5766, 0.5975, 0.9707], ["O", 0.871, 0.9115, 0.9695], ["O", 0.7771, 0.7816, 0.6228], ["Y", 0.4021, 0.0264, 0.7323], ["O", 0.301, 0.6867, 0.9079], ["O", 0.3484, 0.9248, 0.5712], ["Zn", 0.4113, 0.3947, 0.5356], ["O", 0.0247, 0.9616, 0.6873], ["O", 0.104, 0.4452, 0.6577], ["O", 0.8423, 0.4216, 0.8814], ["O", 0.0375, 0.3523, 0.9488], ["Y", 0.1368, 0.8058, 0.6877], ["O", 0.1126, 0.6339, 0.723], ["Y", 0.9681, 0.6872, 0.7609], ["O", 0.5104, 0.8218, 0.9375], ["Y", 0.232, 0.8708, 0.7899], ["Y", 0.9705, 0.3667, 0.6194], ["O", 0.0151, 0.2605, 0.7331], ["O", 0.1947, 0.1867, 0.5095], ["O", 0.0803, 0.5122, 0.7964], ["O", 0.0101, 0.0747, 0.8894], ["O", 0.6622, 0.079, 0.9636], ["Y", 0.0443, 0.6763, 0.598], ["O", 0.2424, 0.1137, 0.5981], ["O", 0.5037, 0.5526, 0.8908], ["O", 0.967, 0.4531, 0.5078], ["Zn", 0.5728, 0.7236, 0.8957], ["Zn", 0.0954, 0.6426, 0.8349], ["Y", 0.8818, 0.1847, 0.6925], ["O", 0.5274, 0.6428, 0.7982], ["O", 0.6498, 0.6707, 0.686], ["Zn", 0.5221, 0.8062, 0.8044], ["Y", 0.8343, 0.5514, 0.5358], ["O", 0.2418, 0.6967, 0.8111], ["O", 0.6788, 0.9192, 0.6855], ["O", 0.1492, 0.5473, 0.572], ["Zn", 0.7511, 0.6931, 0.7275], ["O", 0.862, 0.057, 0.7421], ["Y", 0.3301, 0.2841, 0.7841], ["Y", 0.3552, 0.2703, 0.6849], ["O", 0.8488, 0.8236, 0.7311], ["O", 0.7342, 0.1493, 0.8853], ["Y", 0.6836, 0.4959, 0.9052]]}, "structure_after_r2scan": {"lattice_angstrom": [[12.219, 0.0, 0.0], [0.0, 12.219, 0.0], [0.0, 0.0, 33.726]], "sites_fractional": [["In", 0.9812, 0.9741, 0.457], ["In", 0.2525, 0.2798, 0.4668], ["In", 0.0541, 0.5027, 0.459], ["In", 0.2287, 0.7546, 0.4448], ["In", 0.5362, 0.0275, 0.4539], ["In", 0.7231, 0.264, 0.4567], ["In", 0.4602, 0.4766, 0.4512], ["In", 0.7605, 0.754, 0.4544], ["As", 0.1301, 0.3621, 0.4071], ["As", 0.3747, 0.1311, 0.4155], ["As", 0.1157, 0.8875, 0.4024], ["As", 0.364, 0.6229, 0.4053], ["As", 0.6169, 0.3868, 0.4069], ["As", 0.8732, 0.1327, 0.4142], ["As", 0.6262, 0.8705, 0.4088], ["As", 0.8896, 0.6173, 0.414], ["In", 0.9954, 0.2439, 0.3633], ["In", 0.261, 0.01, 0.3638], ["In", 0.9956, 0.745, 0.3626], ["In", 0.2449, 0.494, 0.361], ["In", 0.4957, 0.246, 0.3643], ["In", 0.7536, 0.0025, 0.3651], ["In", 0.499, 0.7489, 0.3629], ["In", 0.7573, 0.5071, 0.3645], ["As", 0.125, 0.125, 0.317], ["As", 0.375, 0.375, 0.317], ["As", 0.125, 0.625, 0.317], ["As", 0.375, 0.875, 0.317], ["As", 0.625, 0.125, 0.317], ["As", 0.875, 0.375, 0.317], ["As", 0.625, 0.625, 0.317], ["As", 0.875, 0.875, 0.317], ["In", 0.0, 0.0, 0.2717], ["In", 0.25, 0.25, 0.2717], ["In", 0.0, 0.5, 0.2717], ["In", 0.25, 0.75, 0.2717], ["In", 0.5, 0.0, 0.2717], ["In", 0.75, 0.25, 0.2717], ["In", 0.5, 0.5, 0.2717], ["In", 0.75, 0.75, 0.2717], ["As", 0.125, 0.375, 0.2264], ["As", 0.375, 0.125, 0.2264], ["As", 0.125, 0.875, 0.2264], ["As", 0.375, 0.625, 0.2264], ["As", 0.625, 0.375, 0.2264], ["As", 0.875, 0.125, 0.2264], ["As", 0.625, 0.875, 0.2264], ["As", 0.875, 0.625, 0.2264], ["In", 0.0, 0.25, 0.1811], ["In", 0.25, 0.0, 0.1811], ["In", 0.0, 0.75, 0.1811], ["In", 0.25, 0.5, 0.1811], ["In", 0.5, 0.25, 0.1811], ["In", 0.75, 0.0, 0.1811], ["In", 0.5, 0.75, 0.1811], ["In", 0.75, 0.5, 0.1811], ["As", 0.125, 0.125, 0.1359], ["As", 0.375, 0.375, 0.1359], ["As", 0.125, 0.625, 0.1359], ["As", 0.375, 0.875, 0.1359], ["As", 0.625, 0.125, 0.1359], ["As", 0.875, 0.375, 0.1359], ["As", 0.625, 0.625, 0.1359], ["As", 0.875, 0.875, 0.1359], ["In", 0.0051, 0.9954, 0.0898], ["In", 0.2554, 0.2445, 0.0898], ["In", 0.994, 0.5056, 0.0902], ["In", 0.2438, 0.7584, 0.0882], ["In", 0.4935, 0.0045, 0.0888], ["In", 0.7483, 0.2522, 0.0912], ["In", 0.498, 0.5022, 0.0894], ["In", 0.7493, 0.751, 0.0916], ["As", 0.1111, 0.363, 0.0491], ["As", 0.3859, 0.1339, 0.0392], ["As", 0.1185, 0.8762, 0.037], ["As", 0.3811, 0.6415, 0.043], ["As", 0.6223, 0.372, 0.0436], ["As", 0.8768, 0.1263, 0.0484], ["As", 0.6206, 0.8691, 0.0443], ["As", 0.8699, 0.6363, 0.0429], ["In", 0.9972, 0.2327, 0.9963], ["In", 0.2359, 0.0245, 0.9962], ["In", 0.9684, 0.7692, 0.9898], ["In", 0.2535, 0.4882, 0.0165], ["In", 0.5037, 0.2813, 0.9861], ["In", 0.7611, 0.9907, 0.0057], ["In", 0.5264, 0.7407, 0.991], ["In", 0.7161, 0.5282, 0.0033], ["O", 0.3292, 0.9565, 0.9507], ["O", 0.2826, 0.8477, 0.7246], ["Y", 0.5459, 0.6037, 0.554], ["Zn", 0.0436, 0.7642, 0.5149], ["O", 0.803, 0.5092, 0.9525], ["O", 0.3197, 0.1346, 0.7444], ["Y", 0.2683, 0.4936, 0.6215], ["O", 0.0745, 0.2805, 0.5682], ["Y", 0.3122, 0.77, 0.6104], ["O", 0.1165, 0.0286, 0.7792], ["O", 0.4061, 0.4029, 0.6557], ["Zn", 0.889, 0.296, 0.5224], ["Y", 0.6421, 0.5333, 0.8046], ["O", 0.708, 0.2143, 0.6978], ["O", 0.0983, 0.5318, 0.8804], ["Zn", 0.1243, 0.3251, 0.6936], ["Y", 0.7621, 0.7842, 0.5585], ["O", 0.1848, 0.8925, 0.6298], ["Zn", 0.3926, 0.0366, 0.8314], ["O", 0.4733, 0.3145, 0.7344], ["O", 0.2389, 0.3671, 0.732], ["O", 0.3741, 0.3913, 0.9826], ["Zn", 0.8637, 0.1385, 0.7852], ["O", 0.7784, 0.9094, 0.872], ["Zn", 0.7182, 0.3178, 0.6511], ["Y", 0.8677, 0.1012, 0.5882], ["Y", 0.5919, 0.8081, 0.6413], ["Y", 0.0156, 0.3263, 0.7816], ["Y", 0.3786, 0.6135, 0.8407], ["Y", 0.3423, 0.8562, 0.8958], ["O", 0.6653, 0.1173, 0.4784], ["Y", 0.7694, 0.5828, 0.6414], ["Y", 0.6188, 0.0844, 0.6609], ["O", 0.1625, 0.7557, 0.5604], ["O", 0.8038, 0.047, 0.6464], ["O", 0.6385, 0.4542, 0.6515], ["Zn", 0.8051, 0.4231, 0.7253], ["Y", 0.9612, 0.4869, 0.9243], ["Zn", 0.3716, 0.7262, 0.705], ["O", 0.4111, 0.9249, 0.7873], ["Zn", 0.1608, 0.1371, 0.7387], ["Y", 0.3943, 0.5336, 0.9379], ["Y", 0.192, 0.3951, 0.8521], ["O", 0.1735, 0.2584, 0.807], ["O", 0.6306, 0.3771, 0.846], ["O", 0.4235, 0.8022, 0.6604], ["Y", 0.1215, 0.1052, 0.8415], ["O", 0.6947, 0.6418, 0.8674], ["O", 0.4306, 0.1958, 0.9368], ["O", 0.2524, 0.9613, 0.8478], ["O", 0.3759, 0.5829, 0.7198], ["O", 0.0344, 0.0333, 0.5776], ["O", 0.9272, 0.6998, 0.5469], ["O", 0.3179, 0.3618, 0.5758], ["Zn", 0.6786, 0.3156, 0.5635], ["Y", 0.6317, 0.2425, 0.7533], ["O", 0.4296, 0.1945, 0.8307], ["Y", 0.7875, 0.2791, 0.8453], ["O", 0.1939, 0.1847, 0.6784], ["Y", 0.4944, 0.0264, 0.9425], ["Zn", 0.1119, 0.4077, 0.5388], ["Y", 0.2619, 0.6055, 0.5258], ["O", 0.7078, 0.1254, 0.8003], ["O", 0.9124, 0.525, 0.6018], ["O", 0.8305, 0.2848, 0.5798], ["O", 0.325, 0.4531, 0.8114], ["O", 0.4126, 0.3298, 0.4793], ["O", 0.8636, 0.5655, 0.7078], ["O", 0.4353, 0.5451, 0.5069], ["O", 0.3201, 0.761, 0.4959], ["Zn", 0.0153, 0.5601, 0.6819], ["Y", 0.1797, 0.9405, 0.5569], ["O", 0.9594, 0.7119, 0.8214], ["O", 0.5716, 0.0685, 0.7331], ["Zn", 0.0567, 0.1452, 0.5326], ["Y", 0.7055, 0.9538, 0.7479], ["Zn", 0.1591, 0.6297, 0.924], ["Y", 0.8545, 0.8743, 0.6687], ["Zn", 0.589, 0.9542, 0.5603], ["O", 0.5794, 0.779, 0.5718], ["O", 0.018, 0.6634, 0.9458], ["O", 0.9031, 0.1377, 0.5164], ["O", 0.1595, 0.2447, 0.8881], ["Y", 0.2329, 0.3063, 0.945], ["O", 0.6527, 0.4426, 0.747], ["O", 0.8413, 0.8915, 0.4799], ["O", 0.4563, 0.7753, 0.8564], ["O", 0.0658, 0.8223, 0.7506], ["O", 0.6148, 0.3264, 0.9342], ["Y", 0.4831, 0.2949, 0.8814], ["O", 0.2016, 0.4434, 0.4932], ["O", 0.5294, 0.9497, 0.508], ["Zn", 0.394, 0.0274, 0.6118], ["O", 0.8835, 0.1752, 0.9495], ["Y", 0.2301, 0.5373, 0.7564], ["O", 0.145, 0.1567, 0.9737], ["Y", 0.5242, 0.4901, 0.7022], ["O", 0.5488, 0.9803, 0.6133], ["O", 0.5535, 0.4141, 0.5637], ["O", 0.7094, 0.5896, 0.5801], ["O", 0.1178, 0.6556, 0.4795], ["O", 0.4279, 0.0915, 0.6672], ["O", 0.9781, 0.7211, 0.658], ["O", 0.8625, 0.3545, 0.6728], ["Y", 0.6517, 0.0123, 0.8482], ["Zn", 0.0265, 0.1947, 0.9165], ["O", 0.6589, 0.8707, 0.8032], ["O", 0.6193, 0.2367, 0.6156], ["O", 0.828, 0.3159, 0.7724], ["O", 0.9784, 0.1814, 0.636], ["O", 0.7195, 0.6688, 0.5065], ["O", 0.3365, 0.3934, 0.8969], ["O", 0.744, 0.3578, 0.5089], ["Zn", 0.5184, 0.3698, 0.6174], ["Zn", 0.2418, 0.229, 0.5664], ["Zn", 0.4155, 0.8561, 0.5201], ["Y", 0.8618, 0.0105, 0.9152], ["Y", 0.792, 0.7596, 0.8353], ["O", 0.3751, 0.6124, 0.5833], ["O", 0.4899, 0.0017, 0.8797], ["Zn", 0.7768, 0.0272, 0.5031], ["O", 0.2152, 0.5049, 0.9565], ["O", 0.7647, 0.6455, 0.7822], ["O", 0.0819, 0.914, 0.5015], ["Zn", 0.726, 0.2085, 0.9386], ["Y", 0.1193, 0.064, 0.6382], ["O", 0.2008, 0.6595, 0.6428], ["O", 0.9541, 0.2011, 0.825], ["Zn", 0.0051, 0.9647, 0.7429], ["O", 0.7535, 0.9707, 0.5574], ["O", 0.578, 0.5881, 0.9682], ["O", 0.8714, 0.9011, 0.9692], ["O", 0.7701, 0.7712, 0.6244], ["Y", 0.409, 0.993, 0.7244], ["O", 0.3013, 0.6761, 0.9053], ["O", 0.3549, 0.9054, 0.5696], ["Zn", 0.4192, 0.3849, 0.533], ["O", 0.0187, 0.9613, 0.6833], ["O", 0.1, 0.4396, 0.6557], ["O", 0.8438, 0.4148, 0.8806], ["O", 0.041, 0.3416, 0.9489], ["Y", 0.1285, 0.7972, 0.6854], ["O", 0.0995, 0.6207, 0.7246], ["Y", 0.9497, 0.6865, 0.7564], ["O", 0.5107, 0.8126, 0.9357], ["Y", 0.2183, 0.8614, 0.7868], ["Y", 0.9714, 0.3559, 0.6169], ["O", 0.0288, 0.2319, 0.7281], ["O", 0.2004, 0.1711, 0.511], ["O", 0.0853, 0.4819, 0.7988], ["O", 0.0146, 0.0526, 0.8901], ["O", 0.6662, 0.0663, 0.9615], ["Y", 0.045, 0.6596, 0.599], ["O", 0.2579, 0.0941, 0.5944], ["O", 0.5028, 0.547, 0.8875], ["O", 0.9665, 0.4359, 0.509], ["Zn", 0.5646, 0.7105, 0.893], ["Zn", 0.0827, 0.621, 0.8321], ["Y", 0.8867, 0.17, 0.69], ["O", 0.5076, 0.6403, 0.7957], ["O", 0.6291, 0.6562, 0.6848], ["Zn", 0.5105, 0.803, 0.8025], ["Y", 0.8332, 0.5399, 0.5376], ["O", 0.2294, 0.6845, 0.8086], ["O", 0.6661, 0.9132, 0.6858], ["O", 0.1488, 0.5299, 0.5731], ["Zn", 0.7259, 0.6783, 0.7275], ["O", 0.8645, 0.0427, 0.7415], ["Y", 0.3433, 0.2858, 0.7814], ["Y", 0.3591, 0.2479, 0.6876], ["O", 0.8262, 0.8097, 0.7299], ["O", 0.737, 0.1422, 0.8841], ["Y", 0.6839, 0.4853, 0.9049]]}, "definitions": "The barrier for holes is the channel's valence edge less the insulator's, and that for electrons is the insulator's conduction edge less the channel's. By our own rule, the glass's valence edge passes over one filled level for every 20 anions, which in oxides usually puts it 0.2 to 0.7 eV under the highest, and with nitrogen can put it further. Its conduction edge passes over up to as many empty levels that are spread over fewer than ten atoms.", "run_times": ["r²SCAN and HSE06 on the channel's crystal in our DFT code (8 atoms): 52 s on 16 vCPUs (AMD EPYC).", "melt, quench and vibrations of the glass with PET-MAD, 6 runs (108 atoms): 1,004 to 2,085 s each on 4 vCPUs (AMD EPYC, Intel Xeon).", "r²SCAN relaxation of the glass in our DFT code, 6 runs (108 atoms): 96 to 757 s each on 16 vCPUs (AMD EPYC, Intel Xeon).", "levels of the glass in our DFT code, once with HSE06 and twice with dielectric-dependent PBE0, 6 runs (108 atoms): 250 to 491 s each on 16 vCPUs (AMD EPYC, Intel Xeon).", "melt and quench of the insulator on the channel with PET-MAD, 10 runs (261 atoms): 808 to 1,830 s each on 16 vCPUs (AMD EPYC, Intel Xeon).", "r²SCAN relaxation of the stack in our DFT code, 10 runs (261 atoms): 241 to 1,150 s each on 16 vCPUs (AMD EPYC, Intel Xeon)."]}